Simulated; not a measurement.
{"series": "A free film of a compound in the phase polar orthorhombic (Pca2₁) with (001) faces, 6 layers of cations thick, in a 1×2 cell, at its crystal's own lattice, with 2 × (OH⁻ added on the polarisation's positive face and H⁺ added on its negative one) in the cell, doped with 1 × (1 Y for the host's cation and 1 interstitial H) in the cell", "what_changes": "the compound", "about": "These values are gathered from the members' own records, and the series may have further members that aren't given here. A pair of members is compared in the methods that have both. The methods disagree on it if two put it in opposite orders, each by more than any stated margin, and it's otherwise too close to tell if one is within that margin. Signs are counted likewise. A percentage is null where the mean size is within the margin. Agreement between methods doesn't show that they're right.", "quantities": [{"quantity": "the segregation energy from the middle to the top layer, in eV for each atom of the first-named dopant", "methods_and_checks": ["Single points, in VASP unless another code is named, on r²SCAN+rVV10 structures that the learned potential PET-MAD searched, at 0 K with static nuclei. One-shot HSE06 is HSE06's energy and levels on r²SCAN+rVV10's orbitals, without self-consistency. Each member is in the lowest form that was found to keep its phase and its dopants' depth, and their sites in those needn't be alike. r²SCAN+rVV10's segregation energies, against 4 estimated from annealed surfaces (Y in ZrO2 and Al2O3, Ca in MgO and Mg in Al2O3): 143% off on average (our mark is 50%), and 3 are too large in size; 4 of 4 have the right sign. This missed our marks. Their trends across dopants, and the solution energies, are unchecked. A search with twice the effort, from another seed, found a lower form, by over 0.05 eV a cell, in 3 of 35 of the dopants' depths that keep their phase. The largest gain was 1.05 eV a cell, or 70% of their mean solution energy."], "members": [{"member": "HfO2", "note": "Its record lists doubts. With the dopants in the middle, the bonds of a face's layer change by 0.62 Å, though the film passes our mark, so the values that count from it include that rearrangement. Its top is the polarisation's negative face.", "r²SCAN+rVV10": -1.628, "r²SCAN": -1.537, "PBEsol": -1.306, "LDA": -1.344, "one-shot HSE06": -1.541}, {"member": "ZrO2", "note": "Its record lists doubts. With the dopants in the middle, the bonds of a face's layer change by 0.62 Å, though the film passes our mark, so the values that count from it include that rearrangement. Its top is the polarisation's negative face.", "r²SCAN+rVV10": -1.331, "r²SCAN": -1.262, "PBEsol": -1.101, "LDA": -1.147, "one-shot HSE06": -1.323}, {"member": "Hf0.5Zr0.5O2", "note": "Its record lists doubts. Its top is the polarisation's negative face."}], "agreement": {"margin": 0.03, "all methods": {"on_each_member's_sign": {"agree": 2, "disagree": 0}, "on_each_pair's_order": {"agree": 1, "disagree": 0}}, "r²SCAN against r²SCAN+rVV10": {"on_each_member's_sign": {"agree": 2, "disagree": 0}, "on_each_pair's_order": {"agree": 1, "disagree": 0}, "mean_difference": 0.08, "mean_absolute_difference_as_percent_of_the_mean_size": 5.4, "mean_absolute_difference_in_changes_between_members_as_percent_of_their_mean_size": 7.4}, "PBEsol against r²SCAN+rVV10": {"on_each_member's_sign": {"agree": 2, "disagree": 0}, "on_each_pair's_order": {"agree": 1, "disagree": 0}, "mean_difference": 0.276, "mean_absolute_difference_as_percent_of_the_mean_size": 18.7, "mean_absolute_difference_in_changes_between_members_as_percent_of_their_mean_size": 31.0}, "LDA against r²SCAN+rVV10": {"on_each_member's_sign": {"agree": 2, "disagree": 0}, "on_each_pair's_order": {"agree": 1, "disagree": 0}, "mean_difference": 0.234, "mean_absolute_difference_as_percent_of_the_mean_size": 15.8, "mean_absolute_difference_in_changes_between_members_as_percent_of_their_mean_size": 33.7}, "one-shot HSE06 against r²SCAN+rVV10": {"on_each_member's_sign": {"agree": 2, "disagree": 0}, "on_each_pair's_order": {"agree": 1, "disagree": 0}, "mean_difference": 0.0475, "mean_absolute_difference_as_percent_of_the_mean_size": 3.2, "mean_absolute_difference_in_changes_between_members_as_percent_of_their_mean_size": 26.6}}}, {"quantity": "the segregation energy from the middle to the bottom layer, in eV for each atom of the first-named dopant", "methods_and_checks": ["Single points, in VASP unless another code is named, on r²SCAN+rVV10 structures that the learned potential PET-MAD searched, at 0 K with static nuclei. One-shot HSE06 is HSE06's energy and levels on r²SCAN+rVV10's orbitals, without self-consistency. Each member is in the lowest form that was found to keep its phase and its dopants' depth, and their sites in those needn't be alike. r²SCAN+rVV10's segregation energies, against 4 estimated from annealed surfaces (Y in ZrO2 and Al2O3, Ca in MgO and Mg in Al2O3): 143% off on average (our mark is 50%), and 3 are too large in size; 4 of 4 have the right sign. This missed our marks. Their trends across dopants, and the solution energies, are unchecked. A search with twice the effort, from another seed, found a lower form, by over 0.05 eV a cell, in 3 of 35 of the dopants' depths that keep their phase. The largest gain was 1.05 eV a cell, or 70% of their mean solution energy."], "members": [{"member": "HfO2", "note": "Its record lists doubts. With the dopants in the middle, the bonds of a face's layer change by 0.62 Å, though the film passes our mark, so the values that count from it include that rearrangement. Its top is the polarisation's negative face.", "r²SCAN+rVV10": -1.162, "r²SCAN": -1.113, "PBEsol": -0.89, "LDA": -0.827, "one-shot HSE06": -1.08}, {"member": "ZrO2", "note": "Its record lists doubts. With the dopants in the middle, the bonds of a face's layer change by 0.62 Å, though the film passes our mark, so the values that count from it include that rearrangement. Its top is the polarisation's negative face.", "r²SCAN+rVV10": -0.938, "r²SCAN": -0.907, "PBEsol": -0.714, "LDA": -0.674, "one-shot HSE06": -0.919}, {"member": "Hf0.5Zr0.5O2", "note": "Its record lists doubts. Its top is the polarisation's negative face."}], "agreement": {"margin": 0.03, "all methods": {"on_each_member's_sign": {"agree": 2, "disagree": 0}, "on_each_pair's_order": {"agree": 1, "disagree": 0}}, "r²SCAN against r²SCAN+rVV10": {"on_each_member's_sign": {"agree": 2, "disagree": 0}, "on_each_pair's_order": {"agree": 1, "disagree": 0}, "mean_difference": 0.04, "mean_absolute_difference_as_percent_of_the_mean_size": 3.8, "mean_absolute_difference_in_changes_between_members_as_percent_of_their_mean_size": 8.0}, "PBEsol against r²SCAN+rVV10": {"on_each_member's_sign": {"agree": 2, "disagree": 0}, "on_each_pair's_order": {"agree": 1, "disagree": 0}, "mean_difference": 0.248, "mean_absolute_difference_as_percent_of_the_mean_size": 23.6, "mean_absolute_difference_in_changes_between_members_as_percent_of_their_mean_size": 21.4}, "LDA against r²SCAN+rVV10": {"on_each_member's_sign": {"agree": 2, "disagree": 0}, "on_each_pair's_order": {"agree": 1, "disagree": 0}, "mean_difference": 0.299, "mean_absolute_difference_as_percent_of_the_mean_size": 28.5, "mean_absolute_difference_in_changes_between_members_as_percent_of_their_mean_size": 31.7}, "one-shot HSE06 against r²SCAN+rVV10": {"on_each_member's_sign": {"agree": 2, "disagree": 0}, "on_each_pair's_order": {"agree": 1, "disagree": 0}, "mean_difference": 0.0505, "mean_absolute_difference_as_percent_of_the_mean_size": 4.8, "mean_absolute_difference_in_changes_between_members_as_percent_of_their_mean_size": 28.1}}}, {"quantity": "the solution energy in the middle, against the dopants' and the host's own compounds and free H2O at 0 K, in eV for each atom of the first-named dopant", "methods_and_checks": ["Single points, in VASP unless another code is named, on r²SCAN+rVV10 structures that the learned potential PET-MAD searched, at 0 K with static nuclei. One-shot HSE06 is HSE06's energy and levels on r²SCAN+rVV10's orbitals, without self-consistency. Each member is in the lowest form that was found to keep its phase and its dopants' depth, and their sites in those needn't be alike. r²SCAN+rVV10's segregation energies, against 4 estimated from annealed surfaces (Y in ZrO2 and Al2O3, Ca in MgO and Mg in Al2O3): 143% off on average (our mark is 50%), and 3 are too large in size; 4 of 4 have the right sign. This missed our marks. Their trends across dopants, and the solution energies, are unchecked. A search with twice the effort, from another seed, found a lower form, by over 0.05 eV a cell, in 3 of 35 of the dopants' depths that keep their phase. The largest gain was 1.05 eV a cell, or 70% of their mean solution energy."], "members": [{"member": "HfO2", "note": "Its record lists doubts. With the dopants in the middle, the bonds of a face's layer change by 0.62 Å, though the film passes our mark, so the values that count from it include that rearrangement. Its top is the polarisation's negative face.", "r²SCAN+rVV10": -0.224, "r²SCAN": -0.164, "PBEsol": -0.308, "LDA": -0.614, "one-shot HSE06": -0.045}, {"member": "ZrO2", "note": "Its record lists doubts. With the dopants in the middle, the bonds of a face's layer change by 0.62 Å, though the film passes our mark, so the values that count from it include that rearrangement. Its top is the polarisation's negative face.", "r²SCAN+rVV10": -0.241, "r²SCAN": -0.175, "PBEsol": -0.316, "LDA": -0.6, "one-shot HSE06": -0.059}, {"member": "Hf0.5Zr0.5O2", "note": "Its record lists doubts. Its top is the polarisation's negative face."}], "agreement": {"margin": 0.03, "all methods": {"on_each_member's_sign": {"agree": 2, "disagree": 0}, "on_each_pair's_order": {"agree": 0, "disagree": 0, "too_close_to_tell": 1}}, "r²SCAN against r²SCAN+rVV10": {"on_each_member's_sign": {"agree": 2, "disagree": 0}, "on_each_pair's_order": {"agree": 0, "disagree": 0, "too_close_to_tell": 1}, "mean_difference": 0.063, "mean_absolute_difference_as_percent_of_the_mean_size": 27.1, "mean_absolute_difference_in_changes_between_members_as_percent_of_their_mean_size": null}, "PBEsol against r²SCAN+rVV10": {"on_each_member's_sign": {"agree": 2, "disagree": 0}, "on_each_pair's_order": {"agree": 0, "disagree": 0, "too_close_to_tell": 1}, "mean_difference": -0.0795, "mean_absolute_difference_as_percent_of_the_mean_size": 34.2, "mean_absolute_difference_in_changes_between_members_as_percent_of_their_mean_size": null}, "LDA against r²SCAN+rVV10": {"on_each_member's_sign": {"agree": 2, "disagree": 0}, "on_each_pair's_order": {"agree": 0, "disagree": 0, "too_close_to_tell": 1}, "mean_difference": -0.374, "mean_absolute_difference_as_percent_of_the_mean_size": 161.1, "mean_absolute_difference_in_changes_between_members_as_percent_of_their_mean_size": null}, "one-shot HSE06 against r²SCAN+rVV10": {"on_each_member's_sign": {"agree": 2, "disagree": 0}, "on_each_pair's_order": {"agree": 0, "disagree": 0, "too_close_to_tell": 1}, "mean_difference": 0.18, "mean_absolute_difference_as_percent_of_the_mean_size": 77.6, "mean_absolute_difference_in_changes_between_members_as_percent_of_their_mean_size": null}}}, {"quantity": "the solution energy in the top layer, against the dopants' and the host's own compounds and free H2O at 0 K, in eV for each atom of the first-named dopant", "methods_and_checks": ["Single points, in VASP unless another code is named, on r²SCAN+rVV10 structures that the learned potential PET-MAD searched, at 0 K with static nuclei. One-shot HSE06 is HSE06's energy and levels on r²SCAN+rVV10's orbitals, without self-consistency. Each member is in the lowest form that was found to keep its phase and its dopants' depth, and their sites in those needn't be alike. r²SCAN+rVV10's segregation energies, against 4 estimated from annealed surfaces (Y in ZrO2 and Al2O3, Ca in MgO and Mg in Al2O3): 143% off on average (our mark is 50%), and 3 are too large in size; 4 of 4 have the right sign. This missed our marks. Their trends across dopants, and the solution energies, are unchecked. A search with twice the effort, from another seed, found a lower form, by over 0.05 eV a cell, in 3 of 35 of the dopants' depths that keep their phase. The largest gain was 1.05 eV a cell, or 70% of their mean solution energy."], "members": [{"member": "HfO2", "note": "Its record lists doubts. With the dopants in the middle, the bonds of a face's layer change by 0.62 Å, though the film passes our mark, so the values that count from it include that rearrangement. Its top is the polarisation's negative face.", "r²SCAN+rVV10": -1.852, "r²SCAN": -1.701, "PBEsol": -1.614, "LDA": -1.958, "one-shot HSE06": -1.586}, {"member": "ZrO2", "note": "Its record lists doubts. With the dopants in the middle, the bonds of a face's layer change by 0.62 Å, though the film passes our mark, so the values that count from it include that rearrangement. Its top is the polarisation's negative face.", "r²SCAN+rVV10": -1.571, "r²SCAN": -1.437, "PBEsol": -1.417, "LDA": -1.747, "one-shot HSE06": -1.382}, {"member": "Hf0.5Zr0.5O2", "note": "Its record lists doubts. Its top is the polarisation's negative face.", "r²SCAN+rVV10": -1.775, "r²SCAN": -1.627, "PBEsol": -1.573, "LDA": -1.909, "one-shot HSE06": -1.543}], "agreement": {"margin": 0.03, "all methods": {"on_each_member's_sign": {"agree": 3, "disagree": 0}, "on_each_pair's_order": {"agree": 3, "disagree": 0}}, "r²SCAN against r²SCAN+rVV10": {"on_each_member's_sign": {"agree": 3, "disagree": 0}, "on_each_pair's_order": {"agree": 3, "disagree": 0}, "mean_difference": 0.144, "mean_absolute_difference_as_percent_of_the_mean_size": 8.3, "mean_absolute_difference_in_changes_between_members_as_percent_of_their_mean_size": 6.0}, "PBEsol against r²SCAN+rVV10": {"on_each_member's_sign": {"agree": 3, "disagree": 0}, "on_each_pair's_order": {"agree": 3, "disagree": 0}, "mean_difference": 0.198, "mean_absolute_difference_as_percent_of_the_mean_size": 11.4, "mean_absolute_difference_in_changes_between_members_as_percent_of_their_mean_size": 29.9}, "LDA against r²SCAN+rVV10": {"on_each_member's_sign": {"agree": 3, "disagree": 0}, "on_each_pair's_order": {"agree": 3, "disagree": 0}, "mean_difference": -0.139, "mean_absolute_difference_as_percent_of_the_mean_size": 8.0, "mean_absolute_difference_in_changes_between_members_as_percent_of_their_mean_size": 24.9}, "one-shot HSE06 against r²SCAN+rVV10": {"on_each_member's_sign": {"agree": 3, "disagree": 0}, "on_each_pair's_order": {"agree": 3, "disagree": 0}, "mean_difference": 0.229, "mean_absolute_difference_as_percent_of_the_mean_size": 13.2, "mean_absolute_difference_in_changes_between_members_as_percent_of_their_mean_size": 27.4}}}, {"quantity": "the change in the top's vacuum level over the bottom's, with the dopants in the top layer, in eV", "methods_and_checks": ["Single points, in VASP unless another code is named, on r²SCAN+rVV10 structures that the learned potential PET-MAD searched, at 0 K with static nuclei. One-shot HSE06 is HSE06's energy and levels on r²SCAN+rVV10's orbitals, without self-consistency. Each member is in the lowest form that was found to keep its phase and its dopants' depth, and their sites in those needn't be alike. It hasn't been checked against measurements. A search with twice the effort, from another seed, found a lower form, by over 0.05 eV a cell, in 3 of 35 of the dopants' depths that keep their phase. The largest gain was 1.05 eV a cell, or 70% of their mean solution energy. With hydrogen on the faces, the levels depend on which of several nearly tied arrangements is lowest. In 33 of our first 94 watered films with several forms, those within 0.1 eV of each other differed by over 0.5 eV in the vacuum's step, and by up to 1.9 eV, or 30% of an ionisation energy. A doped film often has several nearly tied forms, and which is lowest can change the vacuum's step by 1 eV, or as much as its whole size."], "members": [{"member": "HfO2", "note": "Its record lists doubts. With the dopants in the middle, the bonds of a face's layer change by 0.62 Å, though the film passes our mark, so the values that count from it include that rearrangement. Its top is the polarisation's negative face.", "r²SCAN+rVV10": -0.17, "r²SCAN": -0.17, "PBEsol": -0.16, "LDA": -0.16}, {"member": "ZrO2", "note": "Its record lists doubts. With the dopants in the middle, the bonds of a face's layer change by 0.62 Å, though the film passes our mark, so the values that count from it include that rearrangement. Its top is the polarisation's negative face.", "r²SCAN+rVV10": -0.01, "r²SCAN": -0.01, "PBEsol": 0.0, "LDA": 0.0}, {"member": "Hf0.5Zr0.5O2", "note": "Its record lists doubts. Its top is the polarisation's negative face.", "r²SCAN+rVV10": -0.24, "r²SCAN": -0.24, "PBEsol": -0.23, "LDA": -0.24}], "agreement": {"margin": 0.05, "all methods": {"on_each_member's_sign": {"agree": 2, "disagree": 0, "too_close_to_tell": 1}, "on_each_pair's_order": {"agree": 3, "disagree": 0}}, "r²SCAN against r²SCAN+rVV10": {"on_each_member's_sign": {"agree": 2, "disagree": 0, "too_close_to_tell": 1}, "on_each_pair's_order": {"agree": 3, "disagree": 0}, "mean_difference": 0.0, "mean_absolute_difference_as_percent_of_the_mean_size": 0.0, "mean_absolute_difference_in_changes_between_members_as_percent_of_their_mean_size": 0.0}, "PBEsol against r²SCAN+rVV10": {"on_each_member's_sign": {"agree": 2, "disagree": 0, "too_close_to_tell": 1}, "on_each_pair's_order": {"agree": 3, "disagree": 0}, "mean_difference": 0.01, "mean_absolute_difference_as_percent_of_the_mean_size": 7.1, "mean_absolute_difference_in_changes_between_members_as_percent_of_their_mean_size": 0.0}, "LDA against r²SCAN+rVV10": {"on_each_member's_sign": {"agree": 2, "disagree": 0, "too_close_to_tell": 1}, "on_each_pair's_order": {"agree": 3, "disagree": 0}, "mean_difference": 0.00667, "mean_absolute_difference_as_percent_of_the_mean_size": 4.8, "mean_absolute_difference_in_changes_between_members_as_percent_of_their_mean_size": 4.3}}}]}